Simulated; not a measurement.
{"formula": "SrPdPtSn", "space_group": "R3m", "property": "Mössbauer parameters", "of": {"nucleus": "119Sn"}, "method": {"name": "r²SCAN", "program": "dft", "known_error": "In our tests its isomer shifts missed 27 measured ones by 0.12 mm/s on average, and its splittings were typically a quarter off, and too large for tin(II)."}, "notes": ["The parameters are for atoms at rest. Velocities are for the γ ray of 23.87 keV. The splitting has the sign of eQVzz, for the excited level's tabulated quadrupole moment Q of −132 mb (Stone, IAEA, INDC(NDS)-0833, 2021).", "The isomer shift is against CaSnO₃ or SnO₂, from the density at the nucleus by a straight line that is fitted to the measured shifts of 27 sites. How well it ranks similar crystals hasn't been tested.", "Spin–orbit coupling is left out, which can move the gradients at and beside Pt and Sn. In our tests it moved some heavy elements' by next to nothing, and Bi's in Bi₂Se₃ by over half."], "values": {"sites": {"Sn": {"isomer_shift_mm_per_s": 1.54, "quadrupole_splitting_mm_per_s": -1.49, "Vzz_1e21_V_per_m2": 18.0, "asymmetry": 0, "Vzz_axis": "along c"}}}, "structure": {"cell": {"a": 4.593, "c": 15.766}, "sites": [["Sr", "3a", 0, 0, 0], ["Pd", "3a", 0, 0, 0.1975], ["Pt", "3a", 0, 0, 0.8009], ["Sn", "3a", 0, 0, 0.4959]], "relaxed_in": "r²SCAN", "starting_structure": "a calculated one from the Alexandria database"}, "ground_state": {"method": "r²SCAN", "program": "dft", "energy_above_hull_meV_per_atom": 42, "magnetic_order": "none"}, "notes_on_the_results": {"notes": ["By Löwdin's projections, Sn's valence shell holds 1.31 s and 2.90 p electrons, of which the p orbital along the axis of Vzz holds 0.93 electrons, and the two across it 0.99 each on average. These counts move charge from anions to cations, so they compare only between sites with like neighbours, and to about 0.03 electron. In our tests an imbalance of under 0.2 electron followed the gradient poorly. In a few test crystals an s electron was worth about +3.6 mm/s of shift, and a p electron −0.4."]}, "run_times": {"this_property": ["r²SCAN single point with electric field gradients, 2 runs (4 atoms): 21 s (5,324 k-points) and 33 s (12,348 k-points) on 16 vCPUs (AMD EPYC).", "r²SCAN single point (4 atoms, 2,560 k-points): 30 s on 4 vCPUs (AMD EPYC).", "Together these used 16 vCPU-minutes."]}}